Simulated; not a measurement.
{"formula": "Bi12GeO20", "space_group": "I23", "property": "point defect", "of": {"defect": "Nd on Bi's site"}, "method": {"name": "r²SCAN supercell at one k-point, searched from several starting structures in PBEsol, corrected for its size, and set against HSE06's band edges, with the 4f electrons of Nd held in the core, as many as Nd³⁺ has", "program": "VASP 6.6.1, with our DFT code for the band edges and the permittivity, and pydefect 0.10.1 for the correction", "known_error": "This sort of defect wasn't checked systematically, but donors' levels deeper than 0.1 eV were 0.4 eV from measured ones on average, and anion vacancies' 0.6 eV; any level at which the 4f shell of Nd gains or loses an electron is missing, and so is any charge that needs one; formation energies were 0.5 eV off for Schottky and Frenkel pairs, nearly all in halides, and a like calculation of neutral oxygen vacancies was 0.8 eV off."}, "notes": ["The band edges are HSE06's, by our DFT code, 3.6 eV apart. Aligned by the mean electrostatic potential, HSE06's valence-band top lies 0.51 eV below r²SCAN's, and its conduction-band bottom 0.20 eV above r²SCAN's, whose gap is 2.91 eV with the supercell's settings. These values leave out spin–orbit coupling, which narrows the ground state's gap by 0.32 eV. Unless it is said below, a deep level stays put while those edges move, so its depth changes by that edge's shift.", "The 4f electrons of Nd are held in the core, so any band edge, level or trapping that they would bring is left out.", "An electron that might trap itself beside it wasn't sought. Only the nearest neighbours are listed, so longer bonds may be left out.", "The remaining notes are on the crystal's structure and ground state.", "With spin–orbit coupling a gap in r²SCAN is usually too narrow, so it needn't be nearer the real one than the gap without."], "caution": "Some of these results are doubtful; see the notes after them.", "values": {"stable_charges": null, "transition_levels": null, "formation_energy_with_fermi_level_at_valence_band_top_eV": null, "formation_energy_with_fermi_level_in_mid_gap_eV": null}, "structure": {"cell": {"a": 10.191}, "sites": [["Bi", "24f", 0.0165, 0.1762, 0.6813], ["Ge", "2a", 0, 0, 0], ["O", "8c", 0.1004, 0.1004, 0.1004], ["O", "8c", 0.3049, 0.3049, 0.3049], ["O", "24f", 0.0127, 0.3663, 0.2514]], "relaxed_in": "r²SCAN", "starting_structure": "a measured one from the Crystallography Open Database"}, "ground_state": {"method": "r²SCAN", "program": "our DFT code", "energy_above_hull_meV_per_atom": 0, "magnetic_order": "none"}, "notes_on_the_results": {"notes": ["Charges from +4 to −2 were calculated, in a supercell of 66 atoms whose images lie 10.2 Å apart. There, at one mean-value k-point, away from Γ, VASP relaxed 20 defect structures with PBEsol, and then, with r²SCAN, the best at each charge that the defect held. A relaxation stops, often at its first step in the second functional, once it is predicted to gain under 4 meV more in the first or 8 meV in the second, and that gain is counted. One that runs out of steps may have up to 50 meV left. The size correction (after Kumagai and Oba) uses a static permittivity of 37.", "The defect's levels aren't settled, since the search for a trapped hole found only one that has at most a quarter of its orbital on any one atom, and whose depth this method can't give.", "What follows is what came out all the same, and none of it is settled. As the Fermi level rises through the gap, the defect's charge goes from +3 to 0. (+3/0) isn't settled: at a charge of +1, its electron might trap itself in so polar a crystal, and no distortion that would trap it was calculated. The charge of 0 may not be stable at all, since the state at a charge of +1 may lie lower.", "At a charge of 0, it has 6 O at 2.21 to 2.64 Å, where Bi had 5 O at 2.08 to 2.64 Å, and lies 0.3 Å off the site. At a charge of +3, with one unpaired electron and 49% of the atoms' spin on two O, it has 6 O at 2.34 to 2.53 Å, where Bi had 4 O at 2.08 to 2.64 Å, and lies 0.5 Å off the site, and 2 O atoms have moved 0.7 Å off their sites.", "Formation energy, not settled: 0.72 eV with the Fermi level in mid-gap (−0.73 eV at the valence-band top and 0.72 eV at the conduction-band bottom), under the conditions of growth that favour the defect most, with chemical potentials, counted from the elements at 0 K, of −7.78 eV for Nd and −1.60 eV for Bi, in equilibrium with solid Nd₃Bi₅O₁₂ (structure by analogy) and solid NdBiGeO₅ (structure by analogy). Where the energy is below zero, the defect would form until it had moved the Fermi level.", "At a charge of +3 the defect can capture an electron from the conduction-band bottom, which frees 3.13 eV. Its luminescence isn't settled, since its levels aren't, so these numbers are only for information. The atoms then move, by 3.4 amu^½ Å in mass-weighted distance, and give 0.53 eV to phonons, so the emission peaks at 2.60 eV. Of that relaxation, 0.21 eV is the correction for the cell's size, mostly for the ions' polarisation beyond it. The motion and its forces are only those within the cell. By the forces that set off that motion, the phonons' mean energy is 49 meV, and so the Huang–Rhys factor is 11. That makes the band 0.38 eV wide at half its height in the cold, and 0.44 eV at 300 K. The two states' parabolas cross 3.2 eV up, which is the classical barrier to capture without light. Any error in HSE06's gap passes into these energies. This capture is at the level (+3/+2), 0.49 eV above the valence-band top and 3.13 eV below the conduction-band bottom. That isn't among the levels above, since the state at a charge of +2 misses being stable by 0.01 eV where it comes nearest. In that state, it has 6 O at 2.33 to 2.60 Å, where Bi had 5 O at 2.08 to 2.64 Å, and lies 0.4 Å off the site.", "These further numbers aren't settled. By r²SCAN's own states, at +4, +3, +2 and 0, (+3/0) lies 0.48 eV above the valence-band top. At a charge of +1 the search for a trapped hole found one that is bound by 0.29 eV, but only 24% of it lies on its leading atom. The distortion that traps the hole costs 0.75 eV, so that its light would peak at 2.59 eV. With a calculated band mass of 1.1 free-electron masses, a hydrogen-like model would bind the electron at a charge of +1 by roughly 0.041 eV.", "The remaining notes are on the crystal's structure and ground state.", "The ground state's band edges weren't searched for again with spin–orbit coupling, so its gap with that may be too wide.", "Without spin–orbit coupling, a wide gap in r²SCAN of an oxide of Bi is typically within about 10% of the measured edge of absorption."]}, "run_times": {"this_property": ["Our DFT code, r²SCAN single point (33 atoms, 5×5×5 k-mesh): 55 s on 4 vCPUs (Intel Xeon 6975P-C).", "Our DFT code, HSE06 single point with band energies (33 atoms, 3×3×3 k-mesh, bands at 2 k-points): 2.7 min on 16 vCPUs (Intel Xeon).", "Our DFT code, r²SCAN single point with band energies (33 atoms, 32 k-points, bands at 4 k-points): 27 s on 4 vCPUs (AMD EPYC).", "Our DFT code, r²SCAN DFPT Γ-point phonons, permittivity and Born charges with their ground state (33 atoms, 3×3×3 k-mesh, further k-points of its own for the field's response): 2.0 min on 16 vCPUs (AMD EPYC).", "pydefect, finite-size charge corrections, 30 runs: 2 to 8 s each on 4 vCPUs (AMD EPYC), summing to 81 s.", "Its runs, timed or not, include those on the perfect crystal, and any on an element, but not those behind its hull of competing phases."]}}